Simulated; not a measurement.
{"formula": "YSc3O6", "space_group": "P2_1/m", "property": "elastic stiffness", "method": {"name": "r²SCAN, from the stresses under strains of about 1% with the atoms relaxed, at 0 K", "program": "dft", "known_error": "In our tests of r²SCAN on semiconductors and insulators without moments, the bulk modulus was typically 6% from the measured one (167 crystals), and the shear modulus 4%, mostly too high (57)."}, "notes": ["The constants are the independent ones, in Voigt's notation, with x along a and y in the plane of a and b.", "The first three moduli are a polycrystal's, as Hill's means of Reuss's and Voigt's bounds, and they give the sound speeds and the Debye temperature. The hydrostatic bulk modulus is a single crystal's, in the limit of zero pressure. The minimum conductivity is Cahill's estimate of what vibrations alone would carry in the same solid fully disordered, at high temperature, and isn't the crystal's.", "An elastically stable crystal can still have unstable vibrations.", "The remaining notes are on the crystal's structure and ground state.", "The gap in r²SCAN is typically 20 to 30% too narrow, by our tests."], "structure": {"cell": {"a": 8.65, "b": 3.183, "c": 8.791, "beta": 108.04}, "sites": [["Y", "2e", 0.0567, 0.25, 0.1948], ["Sc", "2e", 0.1676, 0.25, 0.5907], ["Sc", "2e", 0.4519, 0.25, 0.3308], ["Sc", "2e", 0.677, 0.25, 0.0091], ["O", "2e", 0.1179, 0.25, 0.9559], ["O", "2e", 0.3975, 0.25, 0.5584], ["O", "2e", 0.465, 0.25, 0.102], ["O", "2e", 0.7219, 0.25, 0.7703], ["O", "2e", 0.7949, 0.25, 0.2573], ["O", "2e", 0.9243, 0.25, 0.5924]], "relaxed_in": "r²SCAN", "starting_structure": "a calculated one from the Alexandria database"}, "values": {"bulk_modulus_GPa": 182, "shear_modulus_GPa": 91.3, "young_modulus_GPa": 235, "poisson_ratio": 0.29, "elastically_stable": true, "elastic_constants_GPa": {"C11": 303, "C12": 82.4, "C13": 117, "C22": 357, "C23": 120, "C33": 350, "C44": 91.5, "C55": 96.7, "C66": 57.9, "C15": 14.5, "C25": -9.0, "C35": -16.4, "C46": -9.9}, "density_g_per_cm3": 4.61, "hydrostatic_bulk_modulus_GPa": 181, "bulk_modulus_bounds_GPa": [181, 183], "shear_modulus_bounds_GPa": [87.4, 95.2], "universal_anisotropy_index": 0.46, "bulk_over_shear_modulus": 1.99, "young_moduli_along_x_y_z_GPa": [254, 309, 278], "linear_compressibilities_along_x_y_z_per_TPa": [2.23, 1.78, 1.51], "longitudinal_sound_speed_km_per_s": 8.12, "transverse_sound_speed_km_per_s": 4.45, "mean_sound_speed_km_per_s": 4.96, "debye_temperature_K": 654, "minimum_lattice_thermal_conductivity_W_per_m_K": 1.9}, "ground_state": {"method": "r²SCAN", "program": "dft", "energy_above_hull_meV_per_atom": 42, "magnetic_order": "none"}, "run_times": {"this_property": ["r²SCAN relaxation in a fixed cell for the elastic constants, 7 runs (20 atoms, 84 k-points): from 29 s (1 step) to 97 s (5 steps) on 4 vCPUs, summing to 6.6 min.", "r²SCAN relaxation in a fixed cell for the elastic constants, 2 runs (20 atoms, 84 k-points, 5 steps): 4 s each on one H100 GPU.", "Together these used 26 vCPU-minutes and 7 s of an H100."]}}